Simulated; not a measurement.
{"formula": "Y4RuAl", "space_group": "C2/c", "property": "orbital make-up of the electronic states", "method": {"name": "r²SCAN, with Löwdin's projections of the states", "program": "our DFT code", "known_error": "In our tests on 61 crystals, our DFT code and VASP agreed within 0.05 eV on a centre and 1 point on a share nine times in ten, but another choice of orbitals often changes a share by 10 to 60% of itself, and typically moves a centre by 0.1 eV, or by 0.3 for an early metal's d and 0.7 for a metal's p."}, "notes": ["Our DFT code projects the states on free atoms' orbitals, made orthogonal by Löwdin's method, and our own script averages over energy, so counts and shares are approximate.", "A shell's centre is the mean energy of the middle 80% of its filled states, over all its element's atoms, and its marks are the means around their 10% and 90% points. Its count includes its share of the bonds, so a formally empty shell has one too.", "Energies are from the Fermi level, and states are counted down to −12 eV, or −17 for Y 4d and Al 3p. A shell may have gaps between its marks, so its centre is a mean and needn't be a level. Weight in a distant band can pull a mark far out, and the centre too.", "Densities of states are of both spins, and are converged to about 5%, except beside narrow peaks and in dips. Those at the Fermi level are averaged over about 0.1 eV, so beside a steep edge they take in its tail.", "The rest of the states lies in shells that aren't named, such as most elements' outer s, or in no orbital, as between the atoms. Most metals' empty p shells aren't projected on, so their neighbours' counts and shares take in part of that weight.", "The d shell of Y is wide enough to take in part of the neighbours' states, so its weight in the filled states and at the Fermi level can be too high."], "caution": "The crystal's structure or ground state is in some doubt; see the notes after the results.", "structure": {"cell": {"a": 8.908, "b": 13.271, "c": 6.167, "beta": 117.23}, "sites": [["Y", "8f", 0.1157, 0.174, 0.0774], ["Y", "8f", 0.2155, 0.4318, 0.3228], ["Ru", "4e", 0, 0.0007, 0.25], ["Al", "4e", 0, 0.6294, 0.25]], "relaxed_in": "r²SCAN", "starting_structure": "a calculated one from the Alexandria database"}, "values": {"filled_shells": {"Y 4d": {"electrons_per_atom": 2.0, "centre_eV": -1.52, "lower_mark_eV": -3.3, "upper_mark_eV": -0.2}, "Ru 4d": {"electrons_per_atom": 7.5, "centre_eV": -2.12, "lower_mark_eV": -2.9, "upper_mark_eV": -1.0}, "Al 3p": {"electrons_per_atom": 2.6, "centre_eV": -1.45, "lower_mark_eV": -3.0, "upper_mark_eV": -0.3}}, "states_at_the_fermi_level_per_eV_per_atom": 0.89, "mean_states_per_eV_per_atom_in_ranges_from_the_fermi_level": {"−1.5 to 0 eV": 0.91, "−0.3 to 0 eV": 0.98, "0 to 0.3 eV": 0.89, "0 to 1.5 eV": 1.0}, "shares_at_the_fermi_level_percent": {"Y 4d": 69, "Al 3p": 11, "Ru 4d": 6, "the rest": 14}, "states_at_the_fermi_level_per_eV_per_atom_of_its_element": {"Y 4d": 0.92, "Ru 4d": 0.34, "Al 3p": 0.56}}, "ground_state": {"method": "r²SCAN", "program": "our DFT code", "energy_above_hull_meV_per_atom": 60, "magnetic_order": "ferromagnetic", "kind_of_order_is_decided_in_this_method": false}, "notes_on_the_results": {"notes": ["Within 1.5 eV of the Fermi level the density of states, per eV and atom and averaged over about 0.1 eV, is highest (1.11) at +1.10 eV. Within 1.5 eV of the Fermi level it is lowest (0.57) at −0.70 eV.", "The remaining notes are on the crystal's structure and ground state.", "The magnetic order is undecided, since a rougher run with opposed spins, which are slight within the atomic spheres, ended near or below parallel spins and wasn't followed up. DFT often gives a metal weak moments that the real one lacks, so this one's may not be real."]}, "run_times": {"this_property": ["Our DFT code, r²SCAN single point with density of states (12 atoms, 175 k-points, 1,200-point k-mesh for the density of states, spin-polarised): 4.0 min on 16 vCPUs (Intel Xeon)."]}}